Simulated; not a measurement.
{"formula": "Y2ZnS4", "space_group": "Pnma", "property": "Seebeck coefficient against doping and temperature", "of": {"carriers": "holes"}, "method": {"name": "Boltzmann equation at a constant relaxation time, on HSE06's bands with spin–orbit coupling, as our own script fitted them to its levels and r²SCAN's", "program": "The DFT code and BoltzTraP2 26.3.1", "known_error": "In our only tests with gaps over 1 eV in r²SCAN, on three oxides and TiCoSb, whose gaps reach 2.2 eV, it fell short of all 14 measured coefficients, typically by a third. Our checks add no k-points between the lines that a note describes, so a value can occasionally be off by several times what they show, above all where many bands cross near an edge, as in a supercell."}, "notes": ["Each mass is that of one parabolic band with as many holes and the same conductivity or Seebeck coefficient.", "The values without an axis are for grains of all orientations side by side.", "While one sign of carrier conducts, the coefficient depends on how the relaxation time changes with energy, and not on its length. The second set of values has scattering in proportion to the density of states, which in doped crystals missed measurements by more, nearly always falling short, and sometimes had the wrong sign.", "Doping only moves the Fermi level in the static crystal's bands, which is crude at 10²¹ per cm³. Phonon drag and polarons are left out, and whether the crystal can be so doped or so heated isn't calculated.", "The remaining notes are on the crystal's structure and ground state.", "The gap in r²SCAN is typically 20 to 30% too narrow, by our tests."], "caution": "The crystal's structure or ground state is in some doubt; see the notes after the results.", "values": {"net_doping_per_cm3": [1e+18, 1e+19, 1e+20, 1e+21], "seebeck_coefficient_microvolt_per_K": {"300 K": [493, 302, 145, 46], "600 K": [619, 422, 236, 87], "900 K": [683, 485, 292, 120]}, "seebeck_coefficient_with_scattering_by_density_of_states_microvolt_per_K": {"300 K": [401, 211, 73, 12], "600 K": [522, 326, 149, 28], "900 K": [593, 396, 206, 50]}, "seebeck_coefficient_by_axis_microvolt_per_K": {"a": {"300 K": [472, 281, 133, null], "600 K": [596, 400, 216, null], "900 K": [662, 465, 272, null]}, "b": {"300 K": [507, 314, 152, 54], "600 K": [632, 435, 248, 91], "900 K": [692, 494, 300, 122]}, "c": {"300 K": [514, 321, 153, 55], "600 K": [633, 436, 248, 96], "900 K": [695, 497, 303, 128]}}, "conductivity_over_relaxation_time_1e18_per_ohm_m_s": {"300 K": [0.033, 0.32, 2.9, 22], "600 K": [0.027, 0.26, 2.5, 19], "900 K": [0.022, 0.21, 2.1, 16]}, "conductivity_over_relaxation_time_by_axis_1e18_per_ohm_m_s": {"a": {"300 K": [0.044, 0.42, 3.3, 19], "600 K": [0.03, 0.3, 2.7, null], "900 K": [0.022, 0.22, 2.0, null]}, "b": {"300 K": [0.026, 0.26, 2.5, 22], "600 K": [0.024, 0.24, 2.3, 20], "900 K": [0.02, 0.2, 2.0, 16]}, "c": {"300 K": [0.028, 0.28, 2.8, 24], "600 K": [0.026, 0.26, 2.6, 22], "900 K": [0.023, 0.23, 2.2, 18]}}, "fermi_level_below_the_valence_band_top_eV": {"300 K": [-0.08, -0.01, 0.07, 0.24], "600 K": [-0.23, -0.11, 0.02, 0.22], "900 K": [-0.41, -0.23, -0.05, 0.18]}, "conductivity_mass_in_electron_masses": {"300 K": [0.86, 0.88, 0.98, 1.3], "600 K": [1.1, 1.1, 1.1, 1.5], "900 K": [1.3, 1.3, 1.4, 1.7]}, "seebeck_mass_in_electron_masses": {"300 K": [1.0, 1.0, 1.3, 1.5], "600 K": [1.3, 1.3, 1.4, 1.5], "900 K": [1.4, 1.5, 1.5, 1.5]}, "highest_power_factor_over_relaxation_time_1e10_W_per_m_K2_s": {"300 K": 7.0, "600 K": 18, "900 K": 26}, "doping_at_that_power_factor_per_cm3": {"300 K": 4e+20, "600 K": 4e+20, "900 K": 5e+20}, "seebeck_coefficient_at_that_power_factor_microvolt_per_K": {"300 K": 85, "600 K": 142, "900 K": 168}, "with_a_coefficient_of_at_least_100_microvolt_per_K": {"highest_power_factor_over_relaxation_time_1e10_W_per_m_K2_s": {"300 K": 6.8}, "doping_at_that_power_factor_per_cm3": {"300 K": 3e+20}, "seebeck_coefficient_at_that_power_factor_microvolt_per_K": {"300 K": 101}}, "gap_of_these_bands_eV": 3.36}, "structure": {"cell": {"a": 13.518, "b": 7.892, "c": 6.306}, "sites": [["Y", "4a", 0, 0, 0], ["Y", "4c", 0.2336, 0.25, 0.4947], ["Zn", "4c", 0.4081, 0.25, 0.912], ["S", "4c", 0.0687, 0.25, 0.7414], ["S", "4c", 0.4096, 0.25, 0.2738], ["S", "8d", 0.1679, 0.5158, 0.2463]], "relaxed_in": "r²SCAN", "starting_structure": "a calculated one from the Materials Project"}, "ground_state": {"method": "r²SCAN", "program": "dft", "energy_above_hull_meV_per_atom": 17, "magnetic_order": "none"}, "notes_on_the_results": {"notes": ["The bands are r²SCAN's, corrected by a fit to HSE06's own levels at 35 k-points. Near the edges the fit misses a point that is left out of it by about 2 meV, on average.", "The bands have a gap of 3.36 eV, against a gap of 2.75 eV in r²SCAN with spin–orbit coupling.", "The sums count the calculated bands' states within 1.2 eV of the band edges, with BoltzTraP2's limit on the Fermi function's argument (fd._FD_XMAX) set to 60. For the second set, our script finds the mean squared velocity at each energy in bins of 0.005 meV, on up to eight randomly shifted k-meshes.", "BoltzTraP2 interpolated the bands from 189 k-points that symmetry leaves distinct, and misses further points near the edges by about 3 meV. The crystal's lattice planes lie up to 13.5 Å apart, so each k-point near a band edge was put on a line of 12 across the zone, at right angles to those planes. As a check, the sums were repeated with lines of half as many, and with a Fourier series that is smoother from one line to the next, each time with other random shifts. That changes the given tables of Seebeck coefficients and conductivities by 5% or less, with a coefficient's size taken as at least 86 μV/K and at most 500. Any that it changes by over 5%, or doesn't give, is null, as is an axis's coefficient wherever its conductivity is. So is any mass or power factor that rests on one, or itself changes by over 10%, or whose best doping isn't settled.", "The highest power factor is sought among the dopings of 10¹⁷ to 10²¹ per cm³ that give the coefficient the carriers' own sign, and leave the Fermi level within 0.5 eV of the gap. At 300 K its coefficient is under 100 μV/K in size, so the carriers' own conduction of heat would leave a poor thermoelectric.", "The remaining notes are on the crystal's structure and ground state.", "Learned potentials relaxed some other structures of this formula and put them higher, and DFT didn't calculate them, so one may still be lower."]}, "run_times": {"this_property": ["r²SCAN+SOC single point with band energies, 6 runs (28 atoms, 18 k-points): from 12 s (bands at 5 k-points) to 98 s (bands at 35 k-points) on 16 vCPUs, summing to 4.2 min.", "Gaussian-process model of a hybrid's correction to the bands, 3 runs: 1 to 2 s each on 4 vCPUs, summing to 5 s.", "HSE06+SOC single point with band energies, 5 runs (28 atoms, 8 k-points, bands at 6 k-points, light settings): 2.6 to 5.4 min each on 32 vCPUs (Intel Xeon), summing to 20 min.", "r²SCAN+SOC single point with band energies, 2 runs (28 atoms, 18 k-points): 3.5 min (bands at 55 k-points) and 3.7 min (bands at 56 k-points) on 16 vCPUs (Intel Xeon).", "BoltzTraP2, band interpolation and Boltzmann transport, 3 runs (28 atoms, 24 bands): from 19 s (189 irreducible k-points) to 31 s (129 irreducible k-points) on 4 vCPUs (AMD EPYC), summing to 79 s.", "Together these used 14 vCPU-hours."]}}